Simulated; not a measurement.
{"step": "cyclo[CH(SiI3)CHCHCHCH]* → cyclo[CH(SiI2)CHCHCHCH]* + I*", "face": "δ-Ni₂Si(100)", "about": "Part of a network of reactions for the thermal atomic layer deposition of Ni2Si on itself. The slab was cut from the crystal at rev-vdW-DF2's lattice (a = 5.016, b = 3.715, c = 7.040 Å), and is 6.9 Å thick, with its lowest 44% of atoms held and Ni outermost. In rev-vdW-DF2 it had the lowest surface energy, by only 1 to 3%, of 57 endings of 9 low-index faces that aren't polar, each in its smallest cell, at chemical potentials midway between those of the film's equilibria with its two neighbouring solids. In rev-vdW-DF2's tests of this slab with Cl, CO and an adatom, a finer k-mesh than the energies' moved an energy of adsorption by up to 0.007 eV (0.5%), a wider cell (where the site was the same) by 0.009 eV (0.7%), and more held layers by 0.07 eV (5.0%), where the percentages are of those energies' mean size. The film is taken to be this form of the crystal, though it may grow in another, or be amorphous.", "method": "Plane-wave PAW DFT in our DFT code. rev-vdW-DF2 made the structures and vibrations, from starts that learned potentials proposed, and r²SCAN+rVV10, optB88-vdW and RPBE are single points on those structures. optB88-vdW is close kin to rev-vdW-DF2, so their agreement shows little, and RPBE has no dispersion, so it binds large fragments too weakly. A star marks what is adsorbed. Each fragment is alone in its cell on a clean face, where a film that grows is crowded and rough. Energies are electronic, with no zero-point energy unless they say so. The slab is Ni48Si24, with its lowest 32 atoms held, in a cell of 1.05 nm² by 25 Å, with a dipole correction. Its k-mesh is 2×2 shifted for structures and 3×3 for energies, which are extrapolated from a Gaussian smearing of 0.2 eV. Each energy had a search for lower electronic states. rev-vdW-DF2's also tested for a magnet, and the other methods have spin only where it found one. Wavenumbers are with the slab held still, so by the reduced mass the stretch of a bond to one of its atoms is too low, by up to about half where that atom is much the lighter. Reactants and products are each at their lowest found, and apart, from runs that aren't among those timed here. For a metal complex that any cycle doses, a whole silane, H2, O2, O3 and N2O, that is only among the forms in which it lands from the gas. Free molecules and solids were relaxed in rev-vdW-DF2 too, in cells and meshes of their own, and each method has one cutoff for them and the slab. Atoms count as bonded within 1.22 times the sum of their covalent radii plus 0.1 Å, and hollows of different stacking aren't told apart.", "search": "The learned potential PET-MAD began 18 scans and 40 guesses with the bonds half made, and refined the lowest, which it also tried at 24 other places. Another learned potential climbed from 32 copies of the lowest tops. DFT tried 1 of the lowest paths, and a lower one may exist. Moves between sites and conformers are taken to be faster than the step. One calculator jumped between all these structures, which is the likely cause of any warning on its trajectory's energy.", "known_errors": ["Against 15 barriers of small molecules on Ru, Rh, Ir and NiAl, derived from measurements (three are those of functionals that match molecular beams, one of them RPBE), the mean absolute error was 0.41 eV (46% of the mean size) in rev-vdW-DF2, 0.50 (55%) in r²SCAN+rVV10, 0.35 (39%) in optB88-vdW and 0.16 (18%) in RPBE. On average rev-vdW-DF2 put the 7 from the gas 0.56 eV (77%) too low, the 5 splittings on the surface 0.29 eV (31%) too low and the 3 recombinations 0.28 eV (22%) too high. In rev-vdW-DF2, 29 differences between them of over 0.2 eV (0.87 on average) were 58% off, and 86% had the right sign. So rev-vdW-DF2 missed our pass mark (0.2 eV and 25%, with differences under 50% off and 85% right in sign). RPBE met it. Trends between faces are barely tested. No measured case had a halogen, a precursor or a large ligand, or was on Mo or a silicide.", "A random 162 steps were searched again on PET-MAD alone, about three times as hard and from another seed. In rev-vdW-DF2 its top was over 0.1 eV lower (about 14% of a typical barrier) in 24, and that much higher in 11. Only 10 of the lower ones were converged saddles that lead to the products, and those were at most 0.5 eV lower.", "As a test of the program alone, VASP made r²SCAN+rVV10 single points on the same structures for 1099 steps of smaller fragments without spin. Its barriers differed from our DFT code's by a mean 0.004 eV (0.6% of their mean size), and by at most 0.03."], "outcome": "The top is a saddle that was converged on DFT's forces, with a negative curvature along its mode. DFT relaxations from its two sides gave the structures before and after it. Those could stop at 0.05 eV/Å, so either may be a shelf and no true minimum.", "top_above_the_reactants_eV": {"rev-vdW-DF2": 0.05, "r²SCAN+rVV10": 0.1, "optB88-vdW": 0.06, "RPBE": 0.1, "range": "0.05 eV, of values near zero (0.05 eV without RPBE)"}, "top_above_the_free_molecule_eV": {"rev-vdW-DF2": -2.68, "r²SCAN+rVV10": -2.87, "optB88-vdW": -2.57, "RPBE": -0.53, "range": "2.34 eV, 108% of their mean size (0.30 eV without RPBE)", "signs": "agree"}, "reaction_energy_eV": {"rev-vdW-DF2": -2.34, "r²SCAN+rVV10": -2.62, "optB88-vdW": -2.14, "RPBE": -2.12, "range": "0.50 eV, 22% of their mean size (0.48 eV without RPBE)", "signs": "agree"}, "rates": {"about": "By transition-state theory, at kT/h over the highest in free energy of the top and the two sides, with no tunnelling, diffusion or count of equivalent paths. Where two fragments meet, a constant is per site, and is to be multiplied by both coverages. The adsorbate's atoms vibrate harmonically on a rigid slab, with imaginary modes and those under 50 cm⁻¹ raised to that, which understates the entropy of what is loosely bound.", "°C": [200, 300, 400], "forward": {"rev-vdW-DF2_zero_point_change_to_the_top_eV": -0.01, "rev-vdW-DF2_prefactor_over_the_top_at_300_°C_per_s": "3.4e+12", "log10_rate_constant_per_s": {"rev-vdW-DF2": [12.2, 12.3, 12.3], "r²SCAN+rVV10": [11.6, 11.8, 11.9], "optB88-vdW": [12.0, 12.1, 12.2], "RPBE": [11.6, 11.8, 11.9], "range": [0.6, 0.5, 0.4], "range_without_RPBE": [0.6, 0.5, 0.4]}}, "backward": {"rev-vdW-DF2_zero_point_change_to_the_top_eV": 0.01, "rev-vdW-DF2_prefactor_over_the_top_at_300_°C_per_s": "7.0e+12", "log10_rate_constant_per_s": {"rev-vdW-DF2": [-12.7, -8.2, -5.1], "r²SCAN+rVV10": [-16.2, -11.1, -7.6], "optB88-vdW": [-10.8, -6.6, -3.7], "RPBE": [-10.9, -6.7, -3.8], "range": [5.4, 4.5, 3.9], "range_without_RPBE": [5.4, 4.5, 3.9]}}, "from_the_gas": {"about": "Of an ideal gas that is trapped at every collision, and then either leaves or takes this step, on 15 sites a nm².", "collisions_per_site_and_s_at_10_Pa": [3700.0, 3400.0, 3100.0], "log10_chance_per_collision": {"rev-vdW-DF2": [0.0, 0.0, 0.0], "r²SCAN+rVV10": [0.0, 0.0, 0.0], "optB88-vdW": [0.0, 0.0, 0.0], "RPBE": [-2.0, -2.8, -3.4], "range": [2.0, 2.8, 3.4], "range_without_RPBE": [0.0, 0.0, 0.0]}}}, "in_rev-vdW-DF2": {"apart": {"cyclo[CH(SiI3)CHCHCHCH]*": "I to 1 Ni (×2); C to 1 Ni (×4)", "I*": "I to 2 Ni", "cyclo[CH(SiI2)CHCHCHCH]*": "I to 1 Ni (×2); Si to 3 Ni and 2 Si; C to 1 Ni (×4)"}, "along_the_path": {"before": {"eV_against_the_top_on_the_structures_mesh": -0.03, "parting_Si2–I3_Å": 2.58, "bonded": "I to 1 Ni (×2); C to 1 Ni (×4)"}, "top": {"eV_against_the_top_on_the_structures_mesh": 0.0, "parting_Si2–I3_Å": 2.79, "bonded": "I to 1 Ni; I to 2 Ni; C to 1 Ni (×4)"}, "after": {"eV_against_the_top_on_the_structures_mesh": -0.12, "parting_Si2–I3_Å": 3.51, "bonded": "I to 2 Ni (×2); C to 1 Ni (×4)"}}, "at_the_top": {"bonds_to_the_slab_Å": {"I1–Ni(s)": [2.6], "I3–Ni(s)": [2.59, 2.79], "C7–Ni(s)": [2.11], "C9–Ni(s)": [2.13], "C11–Ni(s)": [2.13], "C13–Ni(s)": [2.11]}, "own_bonds_Å": {"I1–Si2": 2.65, "Si2–I3": 2.79, "Si2–I4": 2.51, "Si2–C5": 1.93, "C5–C7": 1.52, "C7–C9": 1.41, "C9–C11": 1.48, "C5–C13": 1.52, "C11–C13": 1.41}, "bader_charge_e": -0.39, "bader_charges_e": {"I1": -0.26, "Si2": 1.3, "I3": -0.22, "I4": -0.4, "C5": -0.62, "C7": -0.13, "C9": -0.1, "C11": -0.1, "C13": -0.13}, "work_function_eV": {"clean": 4.95, "with_it": 4.58}, "d_band_centre_of_the_bonded_atoms_when_clean_eV": -1.46, "largest_move_of_a_slab_atom_Å": 0.29, "wavenumbers_cm-1": "24i 20 30 35 47 60 73 89 94 130 138 195 224 261 278 330 361 444 559 661 725 733 751 763 833 869 920 955 978 1053 1068 1110 1161 1232 1304 1331 1389 2809 3066 3068 3087 3098", "structure_Å": "I1 0.00 0.00 2.18; Si2 -0.48 2.42 3.14; I3 -3.05 2.57 2.08; I4 0.45 2.78 5.44; C5 0.49 3.46 1.84; H6 0.02 2.97 0.96; C7 0.26 4.96 1.86; H8 -0.67 5.40 2.23; C9 1.51 5.62 1.95; H10 1.67 6.61 2.36; C11 2.59 4.60 1.94; H12 3.57 4.81 2.37; C13 2.00 3.31 1.86; H14 2.48 2.41 2.23; Ni(s) 0.13 0.35 -0.40; Ni(s) -2.59 2.93 -0.45; Ni(s) -4.31 1.09 0.06; Ni(s) 0.57 6.06 0.09; Ni(s) 3.08 3.69 0.09"}}, "notes": ["cyclo[CH(SiI3)CHCHCHCH]* is taken as it lands from the gas, with no full bond from its Si to the slab. A form with one may be much lower, and may be the one in which it lands on another face."], "run_times": ["a search for a fragment's poses with the learned potential PET-MAD (86 atoms): 1,298 s on 16 vCPUs (Intel Xeon).", "a search for a step's saddles with the learned potential PET-MAD (86 atoms): 1,177 s on 16 vCPUs (AMD EPYC).", "rev-vdW-DF2 search for a saddle and its ends in our DFT code, with the learned potential PET-MAD choosing the steps (86 atoms): 228 s on 16 vCPUs (AMD EPYC).", "rev-vdW-DF2 relaxation of a slab in our DFT code (72 atoms): 23 s on 16 vCPUs (AMD EPYC).", "rev-vdW-DF2 single point on a slab in our DFT code, with a search for lower electronic states, 3 runs (72 to 86 atoms): 17 to 469 s each on 16 vCPUs (AMD EPYC).", "r²SCAN+rVV10 single point on a slab in our DFT code, with a search for lower electronic states, 2 runs (72 to 86 atoms): 100 to 157 s each on 16 vCPUs (AMD EPYC).", "optB88-vdW single point on a slab in our DFT code, with a search for lower electronic states, 2 runs (72 to 86 atoms): 37 to 64 s each on 16 vCPUs (AMD EPYC).", "RPBE single point on a slab in our DFT code, with a search for lower electronic states, 2 runs (72 to 86 atoms): 30 to 49 s each on 16 vCPUs (AMD EPYC).", "searches for saddles and their ends with a learned potential, and not DFT (86 atoms): 8 s on one shared H100.", "rev-vdW-DF2 force constants of an adsorbate by finite differences in our DFT code, 3 runs (86 atoms): 353 to 625 s each on 16 vCPUs (AMD EPYC, Intel Xeon)."]}